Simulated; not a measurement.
{"formula": "Sc4CuGaAl2", "space_group": "R-3m", "property": "relaxed structure and formation energy", "method": {"name": "r²SCAN", "program": "dft", "known_error": "On alloys and other crystals with few anions or none in our tests, it missed measured formation enthalpies by 0.05 eV per atom and volumes by 1.5% on average. Its competing phases and elements may have used any of our builds. Put on one zero, their energies agreed within 0.13 meV per atom in nine of ten, but about one magnetic run in fifty ended in another state."}, "notes": ["A learned potential took the relaxation's first steps, and DFT finished it. No distortion of lower symmetry was looked for, except any that an order of spins or orbitals brings, so the crystal may be unstable against one.", "The hull is built from a list of measured and predicted phases of these elements, in the same method. Most of those were relaxed by a learned potential and then loosely by DFT, which in a few left the potential's cell as it was.", "In our tests the cohesive energies of 22 transition metals missed by 0.4 eV per atom on average, and a compound carries its elements' errors in proportion.", "The states at the Fermi level are averaged over about 0.1 eV.", "A label such as Sc1 counts that element's sites, in the structure's order.", "The formation energy is relative to hcp Sc (ferromagnetic in r²SCAN, unlike the real metal; the moments lower that metal by about 40 meV per Sc atom), fcc Cu, α-Ga and fcc Al.", "Our list of phases has no other structure of this formula, so none was compared."], "structure": {"cell": {"a": 4.723, "c": 23.199}, "sites": [["Sc", "6c", 0, 0, 0.1233], ["Sc", "6c", 0, 0, 0.3735], ["Cu", "3a", 0, 0, 0], ["Ga", "3b", 0, 0, 0.5], ["Al", "6c", 0, 0, 0.2511]], "relaxed_in": "r²SCAN", "before_relaxation": {"source": "a calculated one from the Alexandria database", "space_group": "R-3m", "cell": {"a": 4.746, "c": 23.293}, "sites": [["Sc", "6c", 0, 0, 0.1233], ["Sc", "6c", 0, 0, 0.3736], ["Cu", "3a", 0, 0, 0], ["Ga", "3b", 0, 0, 0.5], ["Al", "6c", 0, 0, 0.2511]]}}, "values": {"formation_energy_eV_per_atom": -0.445, "energy_above_hull_meV_per_atom": 73, "cohesive_energy_eV_per_atom": 4.2, "band_gap_eV": 0.0, "states_at_fermi_level_per_eV_per_atom": 0.69, "unenhanced_sommerfeld_coefficient_mJ_per_K2_per_mol_of_atoms": 1.63, "density_g_per_cm3": 4.08, "volume_Å3_per_atom": 18.67, "magnetic_order": "none", "dimensions_of_bonding": 3, "is_polar": false, "nearest_neighbours_Å": {"Sc–Al": 2.84, "Sc–Cu": 2.86, "Sc–Ga": 2.91}, "neighbours": {"Sc1": "1 Cu at 2.86 Å, 4 Al (3 at 2.89 and 1 at 2.96 Å), 3 Ga at 2.91 Å and 6 Sc (3 at 3.34 and 3 at 3.39 Å)", "Sc2": "4 Al (1 at 2.84 and 3 at 2.90 Å), 3 Cu at 2.88 Å, 1 Ga at 2.94 Å and 6 Sc (3 at 3.30 and 3 at 3.34 Å)", "Cu": "8 Sc (2 at 2.86 and 6 at 2.88 Å) and 6 Al at 3.33 Å", "Ga": "8 Sc (6 at 2.91 and 2 at 2.94 Å)", "Al": "8 Sc at 2.84 to 2.96 Å and 3 Cu at 3.33 Å"}, "shortest_distances_of_other_pairs_Å": {"Ga–Al": 3.36}, "lowest_mixture_of_other_formulas": [{"formula": "Sc5Cu2Al4", "space_group": "Pbam", "share_of_atoms": 0.688, "formation_energy_eV_per_atom": -0.461, "structure_is_by_analogy": true}, {"formula": "Sc3Ga2", "space_group": "I4/mcm", "share_of_atoms": 0.312, "formation_energy_eV_per_atom": -0.643, "structure_is_from": "the Materials Project"}], "energy_above_that_mixture_meV_per_atom": 73}, "notes_on_the_results": {"notes": ["No lower state came from starting with parallel or opposed spins. The first, coarse run had moments, which died in the relaxation."]}, "run_times": {"relaxation_and_ground_state": ["The learned potential PET-MAD, first guess at the structure, which DFT may not use (8 atoms): 9 s on 4 vCPUs (AMD EPYC).", "r²SCAN single point, 11 runs: from 7 s (8 atoms, 64 k-points, spin-polarised) to 23 s (16 atoms, 128 k-points, spin-polarised, light settings) on 4 vCPUs (AMD EPYC), summing to 2.5 min.", "r²SCAN relaxation, 2 runs (8 atoms, 256 k-points, spin-polarised, 4 steps): 10 to 11 s each on 16 vCPUs (AMD EPYC).", "r²SCAN single point with band energies (8 atoms, 338 k-points, bands at 154 k-points): 8 s on 16 vCPUs (AMD EPYC).", "Together these used 18 vCPU-minutes."]}}